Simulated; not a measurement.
{"film": "amorphous InGaZnO₄", "defect": "one added H", "method": "Plane-wave PAW DFT in VASP 6.6.1, with the potentials In_d, Ga_d_GW, Zn, O and H, at 450 eV, in a periodic amorphous cell of about 72 metal atoms, made self-consistent at the one k-point (¼, ¼, ¼). Each run begins with a rough one in PBEsol, which in a charged cell gives a BRMIX warning, as it starts from neutral atoms. Every run is a single point at a structure that r²SCAN relaxed in our DFT code, in a cell that a learned potential had quenched. A defect's structure is a minimum from a search about one site. It needn't be the lowest there, nor its charge the stable one. The cell has one defect for about 100 O, and a uniform background cancels any charge. Its O are matched to the perfect film's by the least movement, which also names any vacant site, and a distance from the defect is from the nearest of that site and its H. r²SCAN and LAK are meta-GGAs, and HSE06 is a screened hybrid. A shift is a core electron's binding energy, as XPS sees it, less its element's mean in the perfect cell. An initial-state shift has no hole, and is that of the depth of r²SCAN's 1s level, for the metals too. A shift with the hole comes from the cost in total energy of taking an electron from one atom's O 1s, In 3d, Ga 2p or Zn 2p shell and out of the cell, while the valence electrons relax, without spin, and the atoms and the other core electrons are held. That cost less the 1s level's depth is set against its mean over eight O, or two atoms of that metal, drawn at random from the perfect cell, and the difference is added to the initial-state shift. A defect's cell is aligned with the perfect one on the levels of the half of the atoms that lie furthest from the defect. The atoms described are any hydroxyl's O, the nearest metal to any H on metal and, where electrons are trapped, the nearby metal or pair of metals whose spheres gain most s electrons in r²SCAN. Beside an H, those must also match the metals that hold the electrons in our DFT code. If that leaves no O or no metal, the most changed one is added, which is that within 4 Å whose 1s level the defect moves most, up or down. In, Ga and Zn count as bonded to O within 2.65, 2.35 and 2.5 Å, and to H within 2.45, 2.2 and 2.25, and H to O within 1.3.", "film's_making": "The film is modelled by 8 cubic, periodic and stoichiometric cells of 168 atoms, with no surface and no hydrogen of their own. A learned potential cooled each from a melt, at 10 K/ps from 1,900 to 700 K, at no pressure. r²SCAN relaxed the cells to zero pressure, though a cube keeps a shear stress of about 1 GPa, and aged them: it put a vacancy (neutral, and +2) or a proton at each O, or a hydride beside each metal atom, relaxed, undid that and relaxed again, and kept any form that was over 0.04 eV lower with no O–O or metal–metal bond. A wider search can still find lower ones. A sputtered or ALD film isn't made so, and its structure may differ.", "known_errors": "An initial-state shift can have the wrong sign beside a defect: in our first 450 or so defects, r²SCAN's hole added 0.4 to 1.0 eV at a hydroxyl, and took 0.3 to 1.0 eV from a metal with trapped electrons, 0.2 ± 0.1 from a hydride's metal and 0.1 ± 0.2 from an O beside a vacancy. Beside a charged defect that was alone, with no free carriers, the shifts would be roughly 0.2 eV higher for each positive charge and lower for each negative one, which can be 100% of them, and that isn't added. The few drawn atoms leave the zero of the shifts with a hole unsure by about 0.04 eV, or 8% of a shift of 0.5 eV. In five defects' cells, a cutoff of 600 eV or four k-points moved r²SCAN's shifts by at most 0.01 eV, or 2% of their mean size. Between gases, such shifts were within about 5% of those of PySCF with all electrons, though each metal had only two or three gases. No larger cell was tried, and no second code has repeated a film.", "lab_check": "Against hydroxyls' measured O 1s shifts in eight crystalline hydroxides and oxyhydroxides, r²SCAN's were 14% (0.16 eV) off on average, mostly too small, which passes our bar of 25%. LAK's and HSE06's were 12% off. In amorphous InGaZnO₄, ZnGa₂O₄ and ZnAl₂O₄, seven separations of O 1s from a metal's line, less the same in that metal's own oxide, were 92% (0.23 eV) off in r²SCAN, which misses that bar, though the sources themselves scatter by 0.1 to 0.3 eV. The shifts of metal–metal bonds in GaSe and InSe had the right sign and were 33% too small, but are too few for a test. No shift at a vacancy or a hydride was checked.", "series": "XPS shifts: added H atoms in amorphous InGaZnO₄", "cell": {"name": "cell 2, site 83", "atoms_with_no_defect": "In24 Ga24 Zn24 O96", "side_Å": 12.93, "film's_density_g/cm³": 5.84}, "charge": "−1", "hydrogen_is": "a hydroxyl", "atoms_within_4_Å_of_the_defect_or_described_below,_by_their_numbers_in_this_cell,_xyz_in_Å": "H 168: 0.00 0.00 0.00; O 158: -0.61 0.63 0.43; O 83: 1.81 0.30 -0.31; O 155: -1.04 -1.89 -0.23; Ga 42: 1.31 1.39 1.17; Zn 63: -0.58 2.11 -0.97; Ga 34: -2.28 -0.58 0.56; O 73: 1.22 -1.71 1.71; In 19: -0.30 -1.95 -2.18; Ga 27: -0.19 -2.79 1.19; O 98: 0.64 3.01 0.46; O 97: 0.54 1.27 2.89; In 2: 2.86 -1.44 0.26; O 145: -2.18 -0.56 2.41; O 159: -3.29 0.94 0.15; Zn 57: -1.40 1.09 2.95; O 165: 1.76 -2.73 -1.34; Zn 50: 2.87 1.03 -1.87; In 21: -1.94 0.94 -2.89; O 110: 1.05 -1.13 -3.53; O 111: 1.43 1.75 -3.20; O 105: 3.00 1.69 1.97", "about_this_form": ["Its H is bonded as at charge +1, and metals nearby trap the two further electrons. Except in Ga-rich films with no In, such forms nearly always lie over their site's form at +1 in HSE06, even with the Fermi level at the conduction edge.", "The film doesn't go back once this defect is undone, so its changes include a lasting rearrangement."], "atoms": [{"line": "O 1s of atom 158", "is": "a hydroxyl's O", "neighbours_(and_how_many_O_each_metal_has)": "Zn at 2.04 Å (3 O), Ga at 2.06 Å (5 O), Ga at 2.20 Å (5 O); H at 0.977 Å", "from_the_defect_Å": 0.98, "in_the_perfect_film": "Zn at 1.90 Å (5 O), In at 2.04 Å (5 O), In at 2.19 Å (6 O)", "moved_from_there_Å": 2.09, "initial-state_shift_in_r²SCAN_eV": 0.31, "of_which_the_change_from_the_perfect_film_eV": 0.72, "shift_with_the_hole_eV": {"r²SCAN": 0.89, "LAK": 0.97, "HSE06": 0.85}}, {"line": "In 3d of atom 21", "is": "a metal with a share of the trapped electrons", "neighbours": "O at 2.12, 2.15 and 2.19 Å; nearest metal Zn at 2.63 Å", "from_the_defect_Å": 3.6, "in_the_perfect_film": "O at 2.04, 2.06, 2.09, 2.14 and 2.41 Å; nearest metal Ga at 3.07 Å", "moved_from_there_Å": 0.44, "s_electrons_gained_in_r²SCAN": 0.18, "initial-state_shift_in_r²SCAN_eV": 0.12, "of_which_the_change_from_the_perfect_film_eV": 0.09, "shift_with_the_hole_eV": {"r²SCAN": -0.42, "LAK": -0.43, "HSE06": -0.47}}, {"line": "Zn 2p of atom 63", "is": "a metal with a share of the trapped electrons", "neighbours": "O at 2.02, 2.04 and 2.08 Å; nearest metal In at 2.63 Å", "from_the_defect_Å": 2.39, "in_the_perfect_film": "O at 1.90, 2.11, 2.12, 2.14 and 2.18 Å; nearest metal Ga at 2.82 Å", "moved_from_there_Å": 1.03, "s_electrons_gained_in_r²SCAN": 0.08, "initial-state_shift_in_r²SCAN_eV": 0.94, "of_which_the_change_from_the_perfect_film_eV": 0.9, "shift_with_the_hole_eV": {"r²SCAN": 0.27, "LAK": 0.25, "HSE06": 0.21}}], "other_atoms_within_4_Å": {"columns": "the atom (and its neighbours), its distance from the defect in Å, its initial-state shift in r²SCAN, and the change in that from the perfect film, in eV", "rows": ["O 83 (InGaZn, was InGaZn2) 1.86 -0.35 -0.46", "O 155 (InGa2) 2.17 0.43 0.35", "Ga 42 (5 O, was 4 O) 2.25 -0.01 -0.21", "Ga 34 (5 O, was 4 O) 2.42 -0.18 0.05", "O 73 (InGa2) 2.71 0.23 -0.02", "In 19 (5 O, was 6 O) 2.94 0.40 0.55", "Ga 27 (4 O) 3.04 0.11 0.13", "O 98 (InGaZn2) 3.11 0.16 -0.18", "O 97 (Ga2Zn) 3.20 -0.12 -0.32", "In 2 (6 O) 3.21 0.04 -0.10", "O 145 (In2GaZn, was InGaZn) 3.30 -0.53 0.05", "O 159 (GaZn2) 3.42 -0.34 -0.13", "Zn 57 (4 O) 3.44 -0.43 -0.10", "O 165 (In4) 3.51 0.39 -0.02", "Zn 50 (4 O) 3.58 -0.24 -0.49", "O 110 (In2Ga) 3.85 0.18 0.18", "O 111 (Ga2Zn) 3.92 -0.18 -0.16", "O 105 (InGa2, was InGa2Zn) 3.97 -0.13 -0.53"]}, "initial-state_shifts_in_r²SCAN_of_the_cell's_95_O_other_than_a_hydroxyl's": {"mean_change_from_the_perfect_film_of_the_11_within_4_Å_eV": -0.11, "greatest_eV": {"here": 0.7, "at_the_same_sites_in_the_perfect_film": 0.64}, "number_over_+0.8_eV": {"here": 0, "at_the_same_sites_in_the_perfect_film": 0}}, "rough_addition_to_the_shifts_beside_the_defect_if_it_were_alone,_with_no_background_or_free_carriers,_as_a_point_charge_in_the_film's_calculated_static_permittivity_eV": -0.2, "mean_seconds_for_one_hole_on_16_vCPUs,_with_the_last_two_starting_from_r²SCAN's_orbitals": {"the start in PBEsol": 311, "r²SCAN": 465, "LAK": 572, "HSE06": 3025}, "run_times": ["r²SCAN ground state, with core levels and field gradients, in VASP, 2 runs (168 to 169 atoms): 644 to 1,333 s each on 16 vCPUs (AMD EPYC).", "single points with a core hole in r²SCAN, then LAK, then HSE06, in VASP, 3 runs (169 atoms): 4,246 to 4,591 s each on 16 vCPUs (AMD EPYC, Intel Xeon).", "LAK ground state, with core levels and field gradients, in VASP (169 atoms): 662 s on 16 vCPUs (Intel Xeon).", "HSE06 ground state, with core levels and field gradients, in VASP (169 atoms): 3,541 s on 16 vCPUs (AMD EPYC)."]}